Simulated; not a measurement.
{"formula": "Mg7In4Sn", "space_group": "P-3m1", "property": "Bader charges", "method": {"name": "r²SCAN, with Bader's analysis of the density", "program": "our DFT code", "known_error": "In our tests on over 100 crystals, our DFT code's and VASP's mean charges of an element differed by 0.01 e in the median, and by about 0.3 e at most, in perchlorates, where our DFT code's match a calculation with all the electrons."}, "notes": ["Sites are numbered by element in the order of the structure's list, and are given only where an element's atoms differ by 0.05 e or more.", "A Bader charge is not an oxidation state: in a salt it's usually smaller, and in an alloy it also counts how the atoms share the space.", "Our own script averages the atoms' charges, and gives any maximum of the density on a bond between two like atoms of a non-metal or metalloid to those atoms.", "Electrons between the atoms, as in an electride, count as an atom's unless the density has a maximum there.", "The values leave out spin–orbit coupling."], "structure": {"cell": {"a": 3.338, "c": 29.075}, "sites": [["Mg", "1a", 0, 0, 0], ["Mg", "2c", 0, 0, 0.2518], ["Mg", "2d", "1/3", "2/3", 0.1656], ["Mg", "2d", "1/3", "2/3", 0.4175], ["In", "2d", "1/3", "2/3", 0.6649], ["In", "2d", "1/3", "2/3", 0.9174], ["Sn", "1b", 0, 0, 0.5]], "relaxed_in": "r²SCAN", "starting_structure": "a calculated one from the Alexandria database"}, "values": {"mean_charges_e": {"Mg": 1.0, "In": -1.4, "Sn": -1.4}, "charges_of_unlike_sites_e": {"Mg1": 1.39, "Mg2": 0.66, "Mg3": 0.71, "Mg4": 1.42}, "mean_basin_volumes_Å3": {"Mg": 13.0, "In": 37.9, "Sn": 37.8}}, "ground_state": {"method": "r²SCAN", "program": "our DFT code", "energy_above_hull_meV_per_atom": 87, "magnetic_order": "none"}, "run_times": {"this_property": ["Our DFT code, r²SCAN single point with Bader charges (12 atoms, 441 k-points): 11 s on 16 vCPUs (AMD EPYC)."]}}